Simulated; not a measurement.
{"formula": "MgWO4", "space_group": "P2/c", "property": "the optical frequencies, with the atoms that move in each", "method": {"name": "lattice dynamics at Γ, starting from the crystal as relaxed in HSE06", "program": "our DFT code", "run_in": "HSE06", "as_run": ["Our DFT code calculated the vibrations at Γ by perturbation theory in HSE06, for the relaxed crystal. The force constants come from a coarser k-mesh than usual, and are corrected by the change that r²SCAN shows between the two."], "in_general": "The harmonic frequencies at the zone centre of the primitive cell are calculated in the ground state's own method and magnetic order, for a metal or an insulator. They leave out the longitudinal shift, anharmonicity and the rest of the zone, so they can't show that a crystal is stable. Against 15 or more crystals' measurements, r²SCAN's and HSE06's highest frequency was typically 2 or 3% off, more if soft. Our DFT code gives the force constants, or VASP the forces on displaced atoms, from which our own scripts take them. The scripts impose the crystal's symmetry and the acoustic sum rule, and find the modes."}, "notes": ["Our DFT code calculated the vibrations at Γ by perturbation theory in HSE06, for the relaxed crystal. The force constants come from a coarser k-mesh than usual, and are corrected by the change that r²SCAN shows between the two."], "structure": {"cell": {"a": 4.691, "b": 5.686, "c": 4.918, "beta": 90.69}, "sites": [["Mg", "2e", 0, 0.1727, 0.25], ["W", "2f", 0.5, 0.6816, 0.25], ["O", "4g", 0.2438, 0.1247, 0.6008], ["O", "4g", 0.2857, 0.3927, 0.0628]], "relaxed_in": "HSE06", "starting_structure": "a measured one from the Crystallography Open Database"}, "values": {"lowest_optical_vibration_at_Γ_in_cm⁻¹": 97, "highest_vibration_at_Γ_without_the_longitudinal_shift_in_cm⁻¹": 941}, "notes_on_the_results": {"notes": ["Optical vibrations at Γ in cm⁻¹, each with the element that has the largest share of its kinetic energy: 97 (90% W), 156 (79% W), 187 (51% W), 194 (71% O), 218 (59% O), 250 (76% O), 257 (87% Mg), 266 (83% Mg), 276 (73% Mg), 279 (69% O), 297 (55% Mg), 300 (87% O), 318 (91% O), 342 (96% O), 345 (67% Mg), 350 (87% O), 356 (98% O), 358 (60% Mg), 387 (75% O), 431 (97% O), 447 (99% O), 467 (96% O), 512 (96% O), 520 (98% O), 558 (99% O), 572 (89% O), 682 (97% O), 686 (95% O), 724 (97% O), 793 (89% O), 818 (91% O), 896 (99% O), 941 (96% O). In a polar crystal these are the transverse frequencies.", "Each element's frequency in cm⁻¹, if one of its atoms moved in every primitive cell, all in step, with the other atoms held, as a root mean square over sites and directions: Mg 294, W 263 and O 534. The root mean square of all the frequencies at Γ, with the three acoustic ones as zero, is 465 cm⁻¹."]}, "run_times": {"this_calculation": ["Our DFT code, HSE06 DFPT Γ-point phonons with their ground state (12 atoms, 36 k-points): 5.9 min on 16 vCPUs (Intel Xeon).", "Our DFT code, r²SCAN DFPT Γ-point phonons with their ground state, 2 runs (12 atoms): 44 s (36 k-points) and 7.3 min (72 k-points) on 16 vCPUs (Intel Xeon).", "Together these used 3.7 vCPU-hours."]}}